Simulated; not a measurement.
{"formula": "Ga2GeS", "space_group": "I-42d", "property": "orbital make-up of the electronic states", "method": {"name": "r²SCAN, with Löwdin's projections of the states", "program": "our DFT code", "known_error": "In our tests on 61 crystals, our DFT code and VASP agreed within 0.05 eV on a centre and 1 point on a share nine times in ten, but another choice of orbitals often changes a share by 10 to 60% of itself, and typically moves a centre by 0.1 eV, or by 0.3 for an early metal's d and 0.7 for a metal's p."}, "notes": ["Our DFT code projects the states on free atoms' orbitals, made orthogonal by Löwdin's method, and our own script averages over energy, so counts and shares are approximate.", "A shell's centre is the mean energy of the middle 80% of its filled states, over all its element's atoms, and its marks are the means around their 10% and 90% points. Its count includes its share of the bonds, so a formally empty shell has one too.", "Energies are from the valence-band top, and states are counted down to −17 eV. A shell may have gaps between its marks, so its centre is a mean and needn't be a level. Weight in a distant band can pull a mark far out, and the centre too.", "The shares of the highest filled and the lowest empty state are means over any states that are degenerate with them. Those within 0.3 eV can differ, since a flatter band nearby can outweigh that state.", "The rest of the states lies in shells that aren't named, such as most elements' outer s, or in no orbital, as between the atoms.", "The remaining notes are on the crystal's structure and ground state.", "The gap in r²SCAN is typically 20 to 30% too narrow, by our tests."], "caution": "Some of these results are doubtful; see the notes after them.", "structure": {"cell": {"a": 5.582, "c": 11.331}, "sites": [["Ga", "8d", 0.2438, 0.25, 0.125], ["Ge", "4a", 0, 0, 0], ["S", "4b", 0, 0, 0.5]], "relaxed_in": "r²SCAN", "starting_structure": "a calculated one from the Alexandria database"}, "values": {"filled_shells": {"Ga 4s": {"electrons_per_atom": 1.1, "centre_eV": -6.4, "lower_mark_eV": -10.9, "upper_mark_eV": -2.1}, "Ga 4p": {"electrons_per_atom": 1.7, "centre_eV": null, "lower_mark_eV": null, "upper_mark_eV": -0.6}, "Ge 4s": {"electrons_per_atom": 1.2, "centre_eV": -8.36, "lower_mark_eV": -9.9, "upper_mark_eV": -4.3}, "Ge 4p": {"electrons_per_atom": 3.0, "centre_eV": -2.3, "lower_mark_eV": -6.6, "upper_mark_eV": -0.4}, "S 3p": {"electrons_per_atom": 4.5, "centre_eV": -4.09, "lower_mark_eV": -6.6, "upper_mark_eV": -1.6}}, "shares_within_0.3_eV_of_the_valence_band_top_percent": {"Ge 4p": 49, "Ga 4p": 29, "S 3p": 18, "Ga 4s": 3, "the rest": 2}, "shares_within_0.3_eV_of_the_conduction_band_bottom_percent": {"Ga 4s": 46, "Ge 4s": 15, "Ga 4p": 15, "S 3p": 4, "Ge 4p": 4, "the rest": 16}, "shares_of_the_highest_filled_state_percent": {"Ge 4p": 43, "Ga 4p": 29, "S 3p": 26, "the rest": 2}, "shares_of_the_lowest_empty_state_percent": {"Ga 4s": 51, "Ge 4s": 17, "Ga 4p": 14, "the rest": 18}}, "ground_state": {"method": "r²SCAN", "program": "our DFT code", "energy_above_hull_meV_per_atom": 11, "magnetic_order": "none"}, "notes_on_the_results": {"notes": ["Part of Ga 4p lies far down, among the s bands, which pull its lower mark down to −11.8 eV, and can pull its centre too, which comes out at −4.18 eV, so neither is given as a value.", "At the conduction-band bottom the band is so light that few k-points lie near it, so the shares within 0.3 eV of it may be off by 10 points."]}, "run_times": {"this_property": ["Our DFT code, r²SCAN single point with density of states (8 atoms, 5×5×5 k-mesh, 11×11×11 k-mesh for the density of states): 14 s on 16 vCPUs (AMD EPYC)."]}}